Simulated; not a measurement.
{"formula": "MgCr2O4", "space_group": "Fd-3m", "property": "relaxed structure and ground state", "method": {"name": "RPBE", "program": "dft", "in_general": "The crystal is relaxed with density functional theory in a plane-wave PAW code, using RPBE, a GGA functional, with spin. DFT starts from a learned potential's guess (PET-MAD or PET-OMat) where that lies near the starting structure, and from the starting structure too where the guess goes far. A few collinear magnetic orders are tried wherever a moment survives, and the relaxation keeps the starting symmetry unless such an order lowers it. All this is at 0 K, for perfectly ordered crystals, without zero-point energy, spin–orbit coupling, a Hubbard U or long-range dispersion forces."}, "structure": {"origin_choice": 2, "cell": {"a": 8.469}, "sites": [["Mg", "8a", 0.125, 0.125, 0.125], ["Cr", "16d", 0.5, 0.5, 0.5], ["O", "32e", 0.2613, 0.2613, 0.2613]], "relaxed_in": "RPBE", "starting_structure": "a measured one from the Crystallography Open Database", "before_relaxation": {"space_group": "Fd-3m", "origin_choice": 2, "cell": {"a": 8.327}, "sites": [["Mg", "8a", 0.125, 0.125, 0.125], ["Cr", "16d", 0.5, 0.5, 0.5], ["O", "32e", 0.2589, 0.2589, 0.2589]]}}, "values": {"volume_Å3_per_atom": 10.85, "density_g_per_cm3": 4.21, "formation_energy_eV_per_atom": -2.093, "band_gap_eV": 1.82, "least_direct_gap_eV": 1.82, "magnetic_order": "antiferromagnetic", "net_spin_moment_μB_per_formula_unit": 0.0, "largest_atomic_spin_moment_μB": 2.39}, "measured": ["Measured at an unlisted temperature: a = 8.329 Å (Tarantino et al., IUCrJ, 2016; COD 1543900). The relaxed volume is 5.1% larger. In the measured cell, the relaxed fractional coordinates put every atom within 0.01 Å of its measured place.", "The calculation began from the structure of COD 1533115 (Ehrenberg et al., Powder Diffraction 17, 230, 2002)."], "notes_on_the_results": {"notes": ["Relaxed MgCr₂O₄: space group Fd-3m, 14 atoms in the primitive cell, 10.85 Å³ per atom, 4.21 g/cm³", "Neighbours: Mg has 4 O at 2.00 Å [MgO₄ tetrahedron]. Cr has 6 O at 2.03 Å [CrO₆ octahedron, angles 84 to 96°]. O has 1 Mg at 2.00 Å and 3 Cr at 2.03 Å. The shortest Cr–Cr distance is 2.99 Å, Mg–Cr 3.51 Å and Mg–Mg 3.67 Å.", "Formation energy: −2.093 eV per atom, from hcp Mg (space group P6_3/mmc), antiferromagnetic bcc Cr (space group Im-3m) and O₂ molecules.", "Magnetism: antiferromagnetic, with no net moment. Spins are opposed in 2/3 of the Cr–Cr pairs at 2.99 Å. The spins form (210) layers 0.9 Å apart, two up and two down. The moments within atomic spheres, whose radii are about 0.4 of each atom's shortest bond and so grow with it, are Cr ±2.39 μB.", "This is the lowest state found from six collinear starts. On the structure relaxed from parallel spins, rougher runs with fewer k-points give the states these energies in meV per Cr, by the share of Cr–Cr pairs that are opposed: this order (2/3 at 3.00 Å and 1/3 at 5.20 Å), −45; 2/3 at 3.00 Å and 2/3 at 5.20 Å, −42; half at 3.00 Å and half at 5.20 Å, −32; 1/3 at 3.00 Å and 2/3 at 5.20 Å, −24; parallel, 0. With each relaxed and with the full k-points, this state lies 51 meV per Cr below parallel spins. The list leaves out the state without moments, which lies at +1522.", "This order strains the crystal by up to 0.5% and shifts atoms by up to 0.02 Å, which is averaged out in the structure above.", "Band gap (RPBE): 1.82 eV, direct. That is in the zone of the magnetic cell, which is twice as large as the crystal's primitive cell and folds its bands."]}, "run_times": {"this_calculation": ["The learned potential PET-OMat, first guess at the structure, which DFT may not use (14 atoms): 10 s on 4 vCPUs (Intel Xeon).", "RPBE single point, 9 runs: from 3 s (14 atoms, 4×4×4 k-mesh, light settings) to 9 s (28 atoms, 32 k-points, spin-polarised, light settings) on 4 vCPUs (AMD EPYC), summing to 45 s.", "RPBE single point (28 atoms, 150 k-points, spin-polarised): 9 s on 16 vCPUs (AMD EPYC).", "RPBE relaxation (14 atoms, 4×4×4 k-mesh, spin-polarised, 6 steps): 6 s on 4 vCPUs (AMD EPYC).", "RPBE relaxation, 2 runs (28 atoms, 36 k-points, spin-polarised, 5 steps): 11 s each on 16 vCPUs.", "RPBE single point with band energies, 3 runs (28 atoms, 150 k-points, spin-polarised): from 14 s (bands at 34 k-points) to 46 s (bands at 65 k-points) on 16 vCPUs, summing to 78 s.", "Together these used 33 vCPU-minutes."]}}